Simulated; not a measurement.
{"formula": "MgRhF5", "space_group": "C2/c", "property": "orbital make-up of the electronic states", "method": {"name": "r²SCAN, with Löwdin's projections of the states", "program": "our DFT code", "known_error": "In our tests on 61 crystals, our DFT code and VASP agreed within 0.05 eV on a centre and 1 point on a share nine times in ten, but another choice of orbitals often changes a share by 10 to 60% of itself, and typically moves a centre by 0.1 eV, or by 0.3 for an early metal's d and 0.7 for a metal's p."}, "notes": ["Our DFT code projects the states on free atoms' orbitals, made orthogonal by Löwdin's method, and our own script averages over energy, so counts and shares are approximate.", "A shell's centre is the mean energy of the middle 80% of its filled states, over all its element's atoms, and its marks are the means around their 10% and 90% points. Its count includes its share of the bonds, so a formally empty shell has one too.", "What a shell has below the lowest energy that is counted, as in the 2s bands of N, O and F, is left out, so its count can be short.", "Energies are from the valence-band top, and states are counted down to −12 eV. A shell may have gaps between its marks, so its centre is a mean and needn't be a level. Weight in a distant band can pull a mark far out, and the centre too.", "The shares of the highest filled and the lowest empty state are means over any states that are degenerate with them. Those within 0.3 eV can differ, since a flatter band nearby can outweigh that state.", "The rest of the states lies in shells that aren't named, such as most elements' outer s, or in no orbital, as between the atoms. Most metals' empty p shells aren't projected on, so their neighbours' counts and shares take in part of that weight.", "The remaining notes are on the crystal's structure and ground state.", "In our tests on compounds of Rh, Ir, Pd, Pt or Au with oxygen or a halogen, the gap in r²SCAN was typically 30 to 50% narrower than HSE06's, which may itself be too wide."], "caution": "The crystal's structure or ground state is in some doubt; see the notes after the results.", "structure": {"cell": {"a": 5.179, "b": 10.076, "c": 7.27, "beta": 108.71}, "sites": [["Mg", "4e", 0, 0.272, 0.25], ["Rh", "4a", 0, 0, 0], ["F", "4e", 0, 0.9174, 0.25], ["F", "8f", 0.1988, 0.1556, 0.1398], ["F", "8f", 0.1746, 0.3868, 0.4612]], "relaxed_in": "r²SCAN", "starting_structure": "a calculated one from the Alexandria database"}, "values": {"filled_shells": {"Rh 4d": {"electrons_per_atom": 7.0, "centre_eV": -1.93, "lower_mark_eV": -6.2, "upper_mark_eV": -0.1}, "F 2p": {"electrons_per_atom": 5.6, "centre_eV": -4.41, "lower_mark_eV": -6.2, "upper_mark_eV": -2.7}}, "shares_within_0.3_eV_of_the_valence_band_top_percent": {"Rh 4d": 74, "F 2p": 24, "the rest": 2}, "shares_within_0.3_eV_of_the_conduction_band_bottom_percent": {"Rh 4d": 71, "F 2p": 22, "the rest": 7}, "shares_of_the_highest_filled_state_percent": {"Rh 4d": 74, "F 2p": 25, "the rest": 2}, "shares_of_the_lowest_empty_state_percent": {"Rh 4d": 73, "F 2p": 20, "the rest": 7}}, "ground_state": {"method": "r²SCAN", "program": "our DFT code", "energy_above_hull_meV_per_atom": 117, "magnetic_order": "none"}, "notes_on_the_results": {"notes": ["The remaining notes are on the crystal's structure and ground state.", "The crystal's relaxation moved far from the starting structure.", "Another structure of this formula, one built by analogy with a form of MgCoF₅, in space group C2/c too but with its atoms arranged differently, lies 38 meV per atom below the crystal."]}, "run_times": {"this_property": ["Our DFT code, r²SCAN single point with density of states (14 atoms, 144 k-points, 1,352-point k-mesh for the density of states): 25 s on 16 vCPUs (AMD EPYC)."]}}